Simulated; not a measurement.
{"formula": "Na2Mg(CO3)2", "space_group": "R-3", "property": "the elastic constants, and the bulk, shear and Young's moduli", "method": {"name": "small strains, starting from the crystal as relaxed in r²SCAN", "program": "VASP 6.6.1", "run_in": "r²SCAN", "as_run": ["VASP strained the relaxed crystal, in r²SCAN."], "by_quantity": ["bulk modulus: r²SCAN, Hill's mean"], "in_general": "The cell is strained slightly along each independent direction, its atoms are relaxed, and the elastic constants are read from the stresses, in the ground state's own method and magnetic order. The moduli are Hill's means for a dense polycrystal at 0 K. They say how a perfect crystal gives at first, and nothing of when it yields or breaks. Our DFT code, VASP or ABINIT gives the forces and stresses, and our own scripts fit the constants to them. Outside our DFT code they also relax the atoms, and they correct VASP's stress for its cutoff."}, "notes": ["VASP strained the relaxed crystal, in r²SCAN."], "caution": "Some of these results are doubtful; see the notes after them.", "structure": {"cell": {"a": 4.919, "c": 16.216}, "sites": [["Na", "6c", 0, 0, 0.1972], ["Mg", "3a", 0, 0, 0], ["C", "6c", 0, 0, 0.4097], ["O", "18f", 0.0427, 0.4502, 0.2556]], "relaxed_in": "r²SCAN", "starting_structure": "a measured one from the Crystallography Open Database"}, "values": {"bulk_modulus_in_GPa": 78, "shear_modulus_in_GPa": 42, "Young's_modulus_in_GPa": 107}, "notes_on_the_results": {"notes": ["Elastic constants in GPa (atoms relaxed under strains of about 1%, x along a and y in the plane of a and b): C₁₁ = 188, C₁₂ = 48.6, C₁₃ = 36.8, C₃₃ = 111, C₄₄ = 26.4, C₁₄ = −13.3, C₁₅ = 6.8.", "A polycrystal, by Hill's mean: bulk modulus 78.3 GPa, shear modulus 42.3 GPa, Young's modulus 107 GPa, Poisson's ratio 0.27. The crystal is so anisotropic that the mean is only a rough guide, since Reuss's and Voigt's bounds put the shear modulus between 35.8 and 48.8 GPa."]}, "run_times": {"this_calculation": ["The learned potential PET-OMat, finite-difference Hessian to precondition DFT's relaxation, 5 runs (11 atoms): 7 to 9 s each on 4 vCPUs (Intel Xeon), summing to 40 s.", "VASP, r²SCAN relaxation in a fixed cell for the elastic constants, 5 runs (11 atoms, 196 k-points): from 1.9 min (2 steps) to 14 min (6 steps) on 16 vCPUs (AMD EPYC), summing to 33 min.", "Together these used 8.9 vCPU-hours."]}}